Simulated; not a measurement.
{"formula": "CuAlF5", "space_group": "Immm", "property": "relaxed structure and formation energy", "method": {"name": "r²SCAN", "program": "dft", "known_error": "On oxides and halides in our tests, it missed measured formation enthalpies by 0.07 eV per atom and volumes by 1% on average. Its competing phases and elements may have used one too. Put on one zero, their energies agreed within 0.13 meV per atom in nine of ten, but about one magnetic run in fifty ended in another state."}, "notes": ["A learned potential took the relaxation's first steps, and DFT finished it. No distortion of lower symmetry was looked for, except any that an order of spins or orbitals brings, so the crystal may be unstable against one.", "The hull is built from a list of measured and predicted phases of these elements, in the same method. Most of those were relaxed by a learned potential and then loosely by DFT, which in a few left the potential's cell as it was.", "In our tests the cohesive energies of 22 transition metals missed by 0.4 eV per atom on average, and a compound carries its elements' errors in proportion.", "A label such as F1 counts that element's sites, in the structure's order.", "The formation energy is relative to fcc Cu, fcc Al and F₂ molecules.", "Our list of phases has no other structure of this formula, so none was compared.", "The relaxed crystal is itself among the listed phases, one from the Materials Project.", "Its gap is called direct or indirect in the zone of the magnetic cell, which is twice as large as the crystal's primitive cell and folds its bands.", "r²SCAN can choose the wrong magnetic order, or give one to a crystal that really has none."], "caution": "Some of these results are doubtful; see the notes after them.", "values": {"formation_energy_eV_per_atom": -2.947, "energy_above_hull_meV_per_atom": 50, "cohesive_energy_eV_per_atom": 4.64, "band_gap_eV": 1.43, "gap_is_direct": false, "least_direct_gap_eV": 1.48, "density_g_per_cm3": 3.88, "volume_Å3_per_atom": 11.35, "magnetic_order": "antiferromagnetic", "kind_of_order_is_decided_in_this_method": true, "net_moment_μB_per_formula_unit": 0.0, "dimensions_of_bonding": 3, "is_polar": false, "nearest_neighbours_Å": {"Al–F": 1.77, "Cu–F": 1.84}, "neighbours": {"Cu": "6 F (2 at 1.84 and 4 at 2.18 Å, the nearest two 180° apart) [CuF₆ octahedron, uneven bonds, angles 71 to 109°]", "Al": "6 F (2 at 1.77 and 4 at 1.80 Å) [AlF₆ octahedron]", "F1": "2 Al at 1.77 Å (180° apart)", "F2": "1 Al at 1.80 Å and 2 Cu at 2.18 Å", "F3": "1 Al at 1.80 Å and 1 Cu at 1.84 Å (Al–F–Cu 180°)"}, "shortest_distances_of_other_pairs_Å": {"Cu–Al": 3.55, "Cu–Cu": 3.55, "Al–Al": 3.55}, "lowest_mixture_of_other_formulas": [{"formula": "AlF3", "space_group": "R-3c", "share_of_atoms": 0.571, "formation_energy_eV_per_atom": -3.87, "structure_is_from": "the Materials Project"}, {"formula": "CuF2", "space_group": "P2_1/c", "share_of_atoms": 0.429, "formation_energy_eV_per_atom": -1.833, "structure_is_from": "the Materials Project"}], "energy_above_that_mixture_meV_per_atom": 50}, "structure": {"cell": {"a": 3.549, "b": 6.143, "c": 7.286}, "sites": [["Cu", "2a", 0, 0, 0], ["Al", "2c", 0.5, 0.5, 0], ["F", "2d", 0.5, 0, 0.5], ["F", "4h", 0, 0.2936, 0.5], ["F", "4i", 0, 0, 0.2526]], "relaxed_in": "r²SCAN", "before_relaxation": {"source": "a calculated one from the Materials Project", "space_group": "Immm", "cell": {"a": 3.593, "b": 6.256, "c": 7.381}, "sites": [["Cu", "2a", 0, 0, 0], ["Al", "2c", 0.5, 0.5, 0], ["F", "2d", 0.5, 0, 0.5], ["F", "4h", 0, 0.2921, 0.5], ["F", "4i", 0, 0, 0.2531]]}}, "notes_on_the_results": {"notes": ["Through its 6 F, Cu shares edges with 2 Cu, and corners with 6 Al. Through its 6 F, Al shares corners with 6 Cu and 2 Al (Al–F–Al 180°).", "Without a U, the gap in r²SCAN of a compound with moments on an open d shell can be several times too narrow."]}, "run_times": {"relaxation_and_ground_state": ["The learned potential PET-MAD, first guess at the structure, which DFT may not use (7 atoms): 10 s on 4 vCPUs (Intel Xeon).", "r²SCAN single point, 12 runs: from 6 s (7 atoms, 144 k-points, light settings) to 13 s (7 atoms, 576 k-points, spin-polarised) on 4 vCPUs (AMD EPYC), summing to 1.8 min.", "r²SCAN single point, 3 runs (spin-polarised): from 8 s (28 atoms, 48 k-points, light settings) to 12 s (14 atoms, 288 k-points) on 16 vCPUs (AMD EPYC), summing to 30 s.", "r²SCAN relaxation (7 atoms, 256 k-points, spin-polarised, 6 steps): 9 s on 16 vCPUs (AMD EPYC).", "r²SCAN single point with band energies, 2 runs (14 atoms, 288 k-points, spin-polarised): 12 s (bands at 13 k-points) and 16 s (bands at 106 k-points) on 16 vCPUs (AMD EPYC).", "Together these used 26 vCPU-minutes."]}}